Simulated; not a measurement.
{"formula": "BiVO4", "space_group": "Pbcn", "property": "band gap under pressure", "method": {"name": "r²SCAN, from cells of slightly less and more volume with the shape and atoms relaxed, at 0 K", "program": "dft", "known_error": "In our tests of r²SCAN on nine mostly stiff crystals without moments, the gap's dE/d ln V was on average 1.0 eV from the measured one and its dE/dP 7 meV per GPa, though a soft crystal's error per GPa can be many times that."}, "notes": ["The slopes leave out spin–orbit coupling, which can change them.", "The remaining notes are on the crystal's structure and ground state.", "A real form can lie above another if it is made at high pressure or temperature. DFT can also misrank two forms, as r²SCAN puts rutile above anatase, and hcp Co above bcc.", "With spin–orbit coupling a gap in r²SCAN is usually too narrow, so it needn't be nearer the real one than the gap without."], "structure": {"cell": {"a": 5.023, "b": 11.979, "c": 5.307}, "sites": [["Bi", "4c", 0, 0.1148, 0.25], ["V", "4c", 0, 0.3935, 0.25], ["O", "8d", 0.1467, 0.3076, 0.0436], ["O", "8d", 0.2442, 0.0343, 0.9154]], "relaxed_in": "r²SCAN", "starting_structure": "a measured one from the Crystallography Open Database"}, "values": {"gap_slope_with_pressure_meV_per_GPa": -38.2, "gap_slope_with_log_volume_eV": 3.34, "least_direct_gap_slope_with_log_volume_eV": 3.56, "hydrostatic_bulk_modulus_GPa": 87.3}, "measured": ["Measured on BiVO4 (C2/c): bulk modulus 150 GPa."], "ground_state": {"method": "r²SCAN", "program": "dft", "energy_above_hull_meV_per_atom": 8, "band_gap_eV": 2.79, "band_gap_with_spin_orbit_eV": 2.63, "magnetic_order": "none"}, "notes_on_the_results": {"notes": ["With 2% less and more volume (steps of 0.02 in ln V), and the shape and atoms relaxed, the pressure changes by +1.90 and −1.60 GPa, which is a bulk modulus of 87.3 GPa. Each 1% of volume changes a by 0.18%, b by 0.36% and c by 0.46%.", "The r²SCAN gap changes by −68 meV when squeezed and by +65 meV when stretched, so dE/d ln V is 3.34 eV and dE/dP is −38.2 meV per GPa.", "The least direct gap changes by −73 meV when squeezed and by +69 meV when stretched, so its dE/d ln V is 3.56 eV and its dE/dP is −40.7 meV per GPa.", "The remaining notes are on the crystal's structure and ground state.", "The crystal lies 8 meV per atom above another structure of this formula, one from the Materials Project in space group I4_1/a.", "Without spin–orbit coupling, a wide gap in r²SCAN of an oxide of Bi is typically within about 10% of the measured edge of absorption."]}, "run_times": {"this_property": ["r²SCAN relaxation in a fixed cell, 6 runs (24 atoms, 144 k-points): from 12 s (1 step) to 36 s (6 steps) on 16 vCPUs (AMD EPYC), summing to 2.8 min.", "r²SCAN single point with band energies, 3 runs (24 atoms, bands at 36 k-points): from 9 s to 11 s (both of those: 32 k-points) on 16 vCPUs (AMD EPYC), summing to 30 s.", "Together these used 52 vCPU-minutes."]}}